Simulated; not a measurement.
{"formula": "Cu2CdI3Br", "space_group": "Cm", "property": "band gap", "method": {"name": "HSE06, without phonons or spin–orbit coupling, but for the values that name the coupling", "program": "dft", "known_error": "In our tests on 80 compounds of Cu or Ag, HSE06 missed the measured gap by 0.35 eV on average, and was usually too narrow."}, "notes": ["The change that spin–orbit coupling makes to the gap is from HSE06 made self-consistent with it.", "The remaining notes are on the crystal's structure and ground state.", "r²SCAN binds monovalent Cu in halides too weakly against divalent Cu and the metal, by 0.3 to 0.5 eV for each Cu atom in our tests against measurement. So it makes the real CuCl, CuBr and CuI unstable, and halides with less Cu too stable."], "values": {"band_gap_eV": 2.39, "gap_type": "direct", "valence_top_at": "Γ", "conduction_bottom_at": "Γ", "least_direct_gap_eV": 2.39, "band_gap_with_spin_orbit_eV": 2.21, "least_direct_gap_with_spin_orbit_eV": 2.21}, "structure": {"cell": {"a": 8.473, "b": 8.412, "c": 6.073, "beta": 91.36}, "sites": [["Cu", "4b", 0, 0.2479, 0], ["Cd", "2a", 0.2438, 0, 0.4868], ["I", "2a", 0.5198, 0, 0.2447], ["I", "4b", 0.2461, 0.2688, 0.756], ["Br", "2a", 0.991, 0, 0.2237]], "relaxed_in": "r²SCAN+rVV10", "starting_structure": "a calculated one from the Open Quantum Materials Database"}, "ground_state": {"method": "r²SCAN+rVV10", "program": "dft", "energy_above_hull_meV_per_atom": 57, "band_gap_eV": 1.42, "band_gap_with_spin_orbit_eV": 1.32, "magnetic_order": "none"}, "run_times": {"this_property": ["HSE06 single point with band energies (7 atoms, 96 k-points, bands at 4 k-points): 45 s on 16 vCPUs (Intel Xeon).", "HSE06 single point (7 atoms, 16 k-points): 10 s on 16 vCPUs (Intel Xeon).", "HSE06+SOC single point (7 atoms, 16 k-points): 72 s on 16 vCPUs (Intel Xeon).", "Together these used 34 vCPU-minutes."]}}